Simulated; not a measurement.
{"formula": "Ca3V2O7", "space_group": "Cm", "property": "surface energy and band edges", "of": {"face": "(0 1 0)", "termination": "O, with Ca at 0.24 Å beneath it as cut"}, "method": {"name": "r²SCAN+U (U = 1 eV on V) on a slab", "program": "dft"}, "notes": ["The cut breaks 13.6 Ca–O (2.29 to 2.30 Å) bonds per nm², for the two new faces together.", "In the slab, the orbitals that have a U started from the crystal's own filling. The free atoms were slightly shaken. The outer ions' other fillings weren't searched, and one may lie lower.", "The slab is bare and stoichiometric. A learned potential (PET-OMat) chose its cut and starting positions, from which r²SCAN+U relaxed it.", "The remaining notes are on the crystal's structure and ground state.", "r²SCAN+U can choose the wrong magnetic order, or give one to a crystal that really has none.", "A U can give moments to a compound with one d electron that really has none, as it does the metal SrVO₃, and VO₂, whose ions really pair.", "With a U, an order of the d orbitals can distort a crystal far more than it really does."], "caution": "Some of these results are doubtful; see the notes after them.", "structure": {"cell": {"a": 5.411, "b": 18.912, "c": 5.417, "beta": 90.22}, "sites": [["Ca", "2a", 0, 0, 0], ["Ca", "2a", 0.4849, 0, 0.5], ["Ca", "4b", 0.0009, 0.1842, 0.9362], ["Ca", "4b", 0.4817, 0.1842, 0.437], ["V", "4b", 0.4898, 0.4004, 0.4639], ["V", "4b", 0.4927, 0.0995, 0.9646], ["O", "2a", 0.5592, 0, 0.9599], ["O", "2a", 0.9251, 0, 0.4533], ["O", "4b", 0.0533, 0.1968, 0.4838], ["O", "4b", 0.2111, 0.389, 0.6862], ["O", "4b", 0.2122, 0.0846, 0.7478], ["O", "4b", 0.272, 0.085, 0.2475], ["O", "4b", 0.2737, 0.3897, 0.186], ["O", "4b", 0.4317, 0.1967, 0.978]], "relaxed_in": "r²SCAN+U (U = 1 eV on V)", "starting_structure": "a calculated one from the Materials Project", "slab": {"atoms": 96, "thickness_A": 18.9, "surface_cell": {"a": 7.64, "b": 7.67, "gamma": 89.9}}}, "values": {"surface_energy_J_per_m2": null, "ionisation_energy_eV": null, "electron_affinity_eV": null}, "ground_state": {"method": "r²SCAN+U", "program": "dft", "energy_above_hull_meV_per_atom": 13, "magnetic_order": "antiferromagnetic"}, "notes_on_the_results": {"notes": ["The slab, or the cell that it's set against, may not have kept the crystal's state of spins and orbitals. So its figures are unreliable, and none is given as a value.", "The remaining notes are on the crystal's structure and ground state.", "The crystal's structure is within 0.1 Å of space group Cmc2_1.", "The crystal's relaxation began in space group Cmc2_1 with 24 atoms in the primitive cell, and didn't keep that symmetry."], "on_the_method": {"known_error": "None applies, since it gives no value."}}, "run_times": {"this_property": ["The learned potential PET-OMat, first guess at the structure, which DFT may not use (48 atoms): 9 s on 4 vCPUs (Intel Xeon).", "The learned potential PET-OMat, screening and relaxations of candidate slabs, 4 runs: from 2.1 min (at most 96 atoms, 1 face) to 5.7 min (at most 200 atoms, 6 faces) on 16 vCPUs (Intel Xeon), summing to 13 min.", "r²SCAN+U relaxation in a fixed cell, 6 runs (spin-polarised): from 7.5 min (48 atoms, 63 k-points, 9 steps) to 19 min (96 atoms, 9 k-points, cell with vacuum, 10 steps) on 16 vCPUs (AMD EPYC), summing to 79 min.", "r²SCAN+U single point, 10 runs (spin-polarised): from 67 s (48 atoms, 63 k-points) to 23 min (144 atoms, 9 k-points, cell with vacuum) on 16 vCPUs (AMD EPYC), summing to 72 min.", "r²SCAN+U single point, 2 runs (144 atoms, 30 k-points, spin-polarised, cell with vacuum): 17 to 45 min each on 32 vCPUs (AMD EPYC).", "r²SCAN+U single point with band energies, 2 runs (48 atoms, bands at 1 k-point, spin-polarised): 25 s (18 k-points) and 38 s (40 k-points) on 16 vCPUs (AMD EPYC).", "HSE06 single point (48 atoms, 18 k-points, spin-polarised): 84 s on 32 vCPUs (AMD EPYC).", "Together these used 78 vCPU-hours.", "These runs were for 4 cuts of its faces together."]}}